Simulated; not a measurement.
{"formula": "BaSi2O5", "space_group": "Pnma", "property": "relaxed structure and ground state", "method": {"name": "revPBE+D3", "program": "dft", "in_general": "The crystal is relaxed with density functional theory in a plane-wave PAW code, using revPBE+D3, with spin. That is revPBE, a GGA functional, with the D3(BJ) correction for dispersion forces. DFT starts from a learned potential's guess (PET-MAD or PET-OMat) where that lies near the starting structure, and from the starting structure too where the guess goes far. A few collinear magnetic orders are tried wherever a moment survives, and the relaxation keeps the starting symmetry unless such an order lowers it. All this is at 0 K, for perfectly ordered crystals, without zero-point energy, spin–orbit coupling or a Hubbard U."}, "values": {"volume_Å3_per_atom": 15.1, "density_g_per_cm3": 3.76, "formation_energy_eV_per_atom": -2.889, "band_gap_eV": 5.11, "least_direct_gap_eV": 5.28, "magnetic_order": "none"}, "structure": {"cell": {"a": 13.603, "b": 7.717, "c": 4.605}, "sites": [["Ba", "4c", 0.0425, 0.25, 0.2063], ["Si", "8d", 0.1832, 0.5491, 0.6269], ["O", "4c", 0.3389, 0.25, 0.0174], ["O", "8d", 0.0861, 0.035, 0.7587], ["O", "8d", 0.2184, 0.0603, 0.3365]], "relaxed_in": "revPBE+D3", "starting_structure": "a measured one from the Crystallography Open Database", "before_relaxation": {"space_group": "Pnma", "cell": {"a": 13.53, "b": 7.69, "c": 4.63}, "sites": [["Ba", "4c", 0.045, 0.25, 0.213], ["Si", "8d", 0.183, 0.55, 0.637], ["O", "4c", 0.348, 0.25, 0.02], ["O", "8d", 0.084, 0.03, 0.772], ["O", "8d", 0.22, 0.06, 0.354]]}}, "measured": ["Measured at an unlisted temperature: a = 13.530 Å, b = 7.690 Å and c = 4.630 Å (Douglass, American Mineralogist 43, 517, 1958; COD 9000082). The relaxed volume is 0.3% larger. In the measured cell, the relaxed fractional coordinates put every atom within 0.13 Å of its measured place."], "notes_on_the_results": {"notes": ["Relaxed BaSi₂O₅: space group Pnma, 32 atoms in the primitive cell, 15.10 Å³ per atom, 3.76 g/cm³", "Neighbours: Ba has 9 O at 2.71 to 3.09 Å. Si has 4 O (1 at 1.59, 2 at 1.65 and 1 at 1.66 Å) [SiO₄ tetrahedron, angles 105 to 118°]. O1 has 2 Si at 1.66 Å (138° apart) and 1 Ba at 3.05 Å. O2 has 1 Si at 1.59 Å and 3 Ba (1 at 2.71, 1 at 2.81 and 1 at 3.09 Å). O3 has 2 Si at 1.65 Å (133° apart) and 1 Ba at 2.87 Å. The shortest Si–Si distance is 3.03 Å and Ba–Si 3.52 Å.", "DFT ends in this structure both from the starting structure and from a learned potential's guess.", "Formation energy: −2.889 eV per atom, from bcc Ba (space group Im-3m), Si (space group Fd-3m) and O₂ molecules.", "Magnetism: no moments survive from a start with parallel spins.", "Band gap (revPBE+D3): 5.11 eV, indirect, from the zone-boundary point k = (0, 0.5, 0) to Γ. The least direct gap is 5.28 eV, at Γ. Here k is in the reciprocal axes of the conventional cell."]}, "run_times": {"this_calculation": ["The learned potential PET-MAD, first guess at the structure, which DFT may not use (32 atoms): 14 s on 4 vCPUs (AMD EPYC).", "revPBE+D3 single point, 2 runs (32 atoms, 24 k-points, spin-polarised): 17 s each on 4 vCPUs (AMD EPYC).", "revPBE+D3 single point (32 atoms, 108 k-points): 18 s on 16 vCPUs (AMD EPYC).", "revPBE+D3 relaxation (32 atoms, 24 k-points, 8 steps): 21 s on 16 vCPUs (Intel Xeon).", "revPBE+D3 relaxation (32 atoms, 12 k-points, 6 steps): 12 s on 4 vCPUs (AMD EPYC).", "revPBE+D3 single point with band energies (32 atoms, 24 k-points, bands at 45 k-points): 8 s on 16 vCPUs (AMD EPYC).", "revPBE+D3 single point with band energies, 2 runs (32 atoms, 24 k-points): 12 s (bands at 7 k-points) and 14 s (bands at 8 k-points) on 4 vCPUs (AMD EPYC).", "s-dftd3, D3 dispersion energies at several volumes (32 atoms): 1 s on 4 vCPUs (AMD EPYC).", "Together these used 18 vCPU-minutes."]}}